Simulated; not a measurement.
{"formula": "TiMnGa2", "space_group": "P4/mmm", "property": "orbital make-up of the electronic states", "method": {"name": "r²SCAN, with Löwdin's projections of the states", "program": "our DFT code", "known_error": "In our tests on 61 crystals, our DFT code and VASP agreed within 0.05 eV on a centre and 1 point on a share nine times in ten, but another choice of orbitals often changes a share by 10 to 60% of itself, and typically moves a centre by 0.1 eV, or by 0.3 for an early metal's d and 0.7 for a metal's p."}, "notes": ["Our DFT code projects the states on free atoms' orbitals, made orthogonal by Löwdin's method, and our own script averages over energy, so counts and shares are approximate.", "A shell's centre is the mean energy of the middle 80% of its filled states, over all its element's atoms, and its marks are the means around their 10% and 90% points. Its count includes its share of the bonds, so a formally empty shell has one too.", "Energies are from the Fermi level, and states are counted down to −12 eV, or −17 for Ti 3d, Ga 4s and Ga 4p. A shell may have gaps between its marks, so its centre is a mean and needn't be a level. Weight in a distant band can pull a mark far out, and the centre too.", "Densities of states are of both spins, and are converged to about 5%, except beside narrow peaks and in dips. Those at the Fermi level are averaged over about 0.1 eV, so beside a steep edge they take in its tail.", "The rest of the states lies in shells that aren't named, such as most elements' outer s, or in no orbital, as between the atoms. Most metals' empty p shells aren't projected on, so their neighbours' counts and shares take in part of that weight.", "The remaining notes are on the crystal's structure and ground state.", "r²SCAN can give a metal moments that are too large, or that the real one lacks, and can choose the wrong order."], "caution": "The crystal's structure or ground state is in some doubt; see the notes after the results.", "values": {"filled_shells": {"Ti 3d": {"electrons_per_atom": 3.0, "centre_eV": -1.55, "lower_mark_eV": -4.6, "upper_mark_eV": -0.3}, "Mn 3d": {"electrons_per_atom": 5.7, "centre_eV": -2.62, "lower_mark_eV": -4.4, "upper_mark_eV": -0.7}, "Ga 4s": {"electrons_per_atom": 1.1, "centre_eV": -7.18, "lower_mark_eV": -10.0, "upper_mark_eV": -3.2}, "Ga 4p": {"electrons_per_atom": 2.5, "centre_eV": -3.61, "lower_mark_eV": -8.1, "upper_mark_eV": -1.0}}, "states_at_the_fermi_level_per_eV_per_atom": 0.61, "mean_states_per_eV_per_atom_in_ranges_from_the_fermi_level": {"−1.5 to 0 eV": 0.65, "−0.3 to 0 eV": 0.62, "0 to 0.3 eV": 0.56, "0 to 1.5 eV": 0.54}, "shares_at_the_fermi_level_percent": {"Ti 3d": 45, "Mn 3d": 33, "Ga 4p": 14, "Ga 4s": 1, "the rest": 6}, "states_at_the_fermi_level_per_eV_per_atom_of_its_element": {"Ti 3d": 1.1, "Mn 3d": 0.8, "Ga 4s": 0.017, "Ga 4p": 0.17}}, "structure": {"cell": {"a": 2.786, "c": 7.633}, "sites": [["Ti", "1a", 0, 0, 0], ["Mn", "1b", 0, 0, 0.5], ["Ga", "2h", 0.5, 0.5, 0.2592]], "relaxed_in": "r²SCAN", "starting_structure": "a calculated one from the Alexandria database"}, "ground_state": {"method": "r²SCAN", "program": "our DFT code", "energy_above_hull_meV_per_atom": 37, "magnetic_order": "ferromagnetic", "kind_of_order_is_decided_in_this_method": false}, "notes_on_the_results": {"notes": ["Within 1.5 eV of the Fermi level the density of states, per eV and atom and averaged over about 0.1 eV, is highest (0.80) at the upper end of that range. Within 1.5 eV of the Fermi level it is lowest (0.43) at +0.75 eV.", "The remaining notes are on the crystal's structure and ground state.", "The crystal lies 37 meV per atom above another structure of this formula, one from Alexandria in space group P4/mmm too but with its atoms arranged differently.", "The magnetic order is undecided, since the lowest states are too close to rank with confidence."]}, "run_times": {"this_property": ["Our DFT code, r²SCAN single point with density of states (4 atoms, 845 k-points, 4,761-point k-mesh for the density of states, spin-polarised): 38 s on 4 vCPUs (AMD EPYC).", "Our DFT code, r²SCAN single point with density of states (4 atoms, 2,527 k-points, 4,761-point k-mesh for the density of states, spin-polarised): 24 s on 16 vCPUs (Intel Xeon).", "Together these used 8.9 vCPU-minutes."]}}